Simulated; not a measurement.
{"formula": "BaPt4As6", "space_group": "C2/c", "property": "relaxed structure and formation energy", "method": {"name": "r²SCAN", "program": "our DFT code", "known_error": "On compounds other than oxides and halides in our tests, it missed measured formation enthalpies by 0.06 eV per atom and volumes by 1.6% on average. Its competing phases and elements may have used one too. Put on one zero, their energies agreed within 0.13 meV per atom in nine of ten, but about one magnetic run in fifty ended in another state."}, "notes": ["A learned potential took the relaxation's first steps, and DFT finished it. No distortion of lower symmetry was looked for, except any that an order of spins or orbitals brings, so the crystal may be unstable against one.", "The values with spin–orbit coupling rest on a further run, with no atom moved. All the others leave it out. In our tests on six compounds, our DFT code and VASP differed by 0.01 eV per atom on average in the coupling's effect on the formation energy.", "The hull is built from a list of measured and predicted phases of these elements, in the same method. Most of those were relaxed by a learned potential and then loosely by DFT, which in a few left the potential's cell as it was.", "In our tests the cohesive energies of 22 transition metals missed by 0.4 eV per atom on average, and a compound carries its elements' errors in proportion.", "A label such as Pt1 counts that element's sites, in the structure's order.", "The formation energy is relative to bcc Ba, fcc Pt and black As (not its usual form).", "Our list of phases has no other structure of this formula, so none was compared."], "caution": "Some of these results are doubtful; see the notes after them.", "structure": {"cell": {"a": 8.756, "b": 8.383, "c": 12.067, "beta": 90.7}, "sites": [["Ba", "4e", 0, 0.1029, 0.25], ["Pt", "4a", 0, 0, 0], ["Pt", "4b", 0, 0.5, 0], ["Pt", "8f", 0.2144, 0.2071, 0.7503], ["As", "8f", 0.1143, 0.4787, 0.6916], ["As", "8f", 0.1319, 0.2461, 0.9458], ["As", "8f", 0.2496, 0.3722, 0.4447]], "relaxed_in": "r²SCAN", "before_relaxation": {"source": "a calculated one from the Materials Project", "space_group": "C2/c", "cell": {"a": 8.773, "b": 8.393, "c": 12.071, "beta": 90.72}, "sites": [["Ba", "4e", 0, 0.1062, 0.25], ["Pt", "4a", 0, 0, 0], ["Pt", "4b", 0, 0.5, 0], ["Pt", "8f", 0.2125, 0.205, 0.7502], ["As", "8f", 0.1145, 0.4775, 0.6916], ["As", "8f", 0.1316, 0.2459, 0.9458], ["As", "8f", 0.2498, 0.3728, 0.4449]]}}, "values": {"formation_energy_eV_per_atom": -0.776, "energy_above_hull_meV_per_atom": 0, "cohesive_energy_eV_per_atom": 4.59, "band_gap_eV": 0.39, "gap_is_direct": false, "least_direct_gap_eV": 0.45, "density_g_per_cm3": 10.25, "volume_Å3_per_atom": 20.13, "magnetic_order": "none", "formation_energy_with_spin_orbit_eV_per_atom": -0.756, "band_gap_with_spin_orbit_eV": 0.44, "least_direct_gap_with_spin_orbit_eV": 0.5, "dimensions_of_bonding": 3, "is_polar": false, "nearest_neighbours_Å": {"As–As": 2.43, "Pt–As": 2.46, "Ba–Pt": 2.97}, "neighbours": {"Ba": "6 Pt (2 at 2.97, 2 at 3.14 and 2 at 3.21 Å) and 2 As at 3.51 Å [4 more As at 3.72 to 3.77 Å]", "Pt1 and Pt3": "4 As at 2.46 to 2.54 Å and 2 Ba at 2.97 to 3.21 Å [PtAs₄, with angles of 89 to 180°]", "Pt2": "6 As (4 at 2.51 and 2 at 2.53 Å) [PtAs₆ octahedron, angles 83 to 97°]", "As1": "1 As at 2.46 Å, 3 Pt (1 at 2.51, 1 at 2.53 and 1 at 2.54 Å) and 1 Ba at 3.51 Å", "As2 and As3": "1 As at 2.43 to 2.45 Å and 3 Pt at 2.46 to 2.53 Å"}, "shortest_distances_of_other_pairs_Å": {"Pt–Pt": 3.75}, "lowest_mixture_of_other_formulas": [{"formula": "PtAs2", "space_group": "Pa-3", "share_of_atoms": 0.692, "formation_energy_eV_per_atom": -0.592, "structure_is_from": "the Materials Project"}, {"formula": "BaPtAs", "space_group": "P2_13", "share_of_atoms": 0.231, "formation_energy_eV_per_atom": -1.157, "structure_is_from": "the Materials Project"}, {"formula": "Ba2Pt8As", "space_group": "Amm2", "share_of_atoms": 0.077, "formation_energy_eV_per_atom": -0.677, "structure_is_by_analogy": true}], "energy_above_that_mixture_meV_per_atom": -47}, "notes_on_the_results": {"notes": ["With a gap as narrow as this crystal's, r²SCAN can put the wrong valley lowest, as it does in Ge.", "Through their 4 As, Pt1 and Pt3 each share corners with 8 Pt (Pt–As–Pt 104 to 120°). Through its 6 As, Pt2 shares corners with 12 Pt (Pt–As–Pt 115 to 120°). That count leaves out Ba.", "The relaxed crystal is itself among the listed phases, one from the Materials Project, and the Materials Project or the COD lists a sample in its space group.", "No moments survive from a start with parallel spins.", "The band gap is indirect, from a point near k = (0.73, 0, −0.05) to a point near k = (0.55, 0, 0.02). At their nearest, the two edges' k-points lie 0.13 Å⁻¹ apart. The least direct gap lies at a point near k = (0.65, 0, −0.02). Here k is in the reciprocal axes of the conventional cell.", "In r²SCAN, a gap as narrow as this crystal's is often half the real one, or less."]}, "run_times": {"relaxation_and_ground_state": ["The learned potential PET-MAD, first guess at the structure, which DFT may not use (22 atoms): 13 s on 4 vCPUs (AMD EPYC).", "Our DFT code, r²SCAN single point, 2 runs (22 atoms): 21 s (30 k-points) and 40 s (24 k-points, spin-polarised) on 4 vCPUs (AMD EPYC).", "Our DFT code, r²SCAN single point, 2 runs (22 atoms): 15 s (96 k-points) and 17 s (128 k-points) on 16 vCPUs (AMD EPYC).", "Our DFT code, r²SCAN relaxation (22 atoms, 48 k-points, 5 steps): 16 s on 16 vCPUs (AMD EPYC).", "Our DFT code, r²SCAN single point with band energies, 3 runs (22 atoms, 75 k-points): from 13 s (bands at 21 k-points) to 32 s (bands at 108 k-points) on 16 vCPUs (AMD EPYC), summing to 59 s.", "Our DFT code, r²SCAN+SOC single point with band energies (22 atoms, 30 k-points, bands at 14 k-points): 27 s on 16 vCPUs (AMD EPYC).", "Together these used 41 vCPU-minutes."]}}